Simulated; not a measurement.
{"property": "adsorption energy beyond DFT", "adsorbate": "RuO4", "adsorbate_name": "ruthenium tetroxide", "adsorbate_formula": "O4Ru", "surface": "α-cristobalite SiO₂(101) with 4.9 single silanols per nm²", "series": ["Adsorption of compounds of Ru on α-cristobalite SiO₂(101) with 4.9 single silanols per nm², changing the ligands", "Adsorption of RuO4 on hydroxylated crystalline oxides, changing the oxide", "Adsorption of RuO4 on hydroxylated SiO₂, changing its form and face", "Adsorption of RuO4 on the metals, nitrides and oxides that meet in selective deposition, changing the surface", "Adsorption of RuO4 on α-cristobalite SiO₂(101), changing how the surface is ended"], "definition": "The energy of the slab with one adsorbate, less those of the relaxed clean slab and the free adsorbate, so that a negative one means binding. It has no zero-point, thermal or spin–orbit term.", "slab": "The slab was cut from the bulk crystal, with two sheets of tetrahedra. Its lowest layers are held at the bulk's places, and their cut bonds are capped with H. Its top was annealed with the learned potential PET-MAD-S 1.6, and r²SCAN+rVV10 then chose among several forms. Its cell has 64 O, 32 Si and 16 H, and one adsorbate on one side, which is 0.61 per nm².", "structures": "A value beyond DFT is from single points on r²SCAN+rVV10's lattice and structures, and not at its own minimum. The structure with the adsorbate is the lowest found in which it stays whole, from poses that learned potentials proposed. No atom of it is within bonding distance of the surface. It accepts 1 hydrogen bond.", "methods": {"RPA": "Exact exchange and the RPA's correlation on PBEsol's orbitals, with PAW, cutoffs of 570 eV for the orbitals and 200 eV for the response, and the DFT code's own corrections for that cutoff and for the mesh. It takes the whole slab, without spin, in a cell 22 Å high, with the Γ point, and the free adsorbate in a box. rSE adds renormalised single excitations.", "CCSD(T)-corrected": "The slab's value in RPA+rSE, plus CCSD(T)'s less RPA+rSE's on the slab's atoms that lie round the adsorbate, which are cut alike from the clean slab. With H on their 11 cut bonds they make the cluster H14O9Si6. CCSD(T) is MP2, extrapolated from triple- and quadruple-zeta sets with half of the counterpoise correction, plus its difference from MP2 in the smaller set, with frozen cores, frozen natural orbitals and a tolerance of 1 meV. The sets are correlation-consistent, with diffuse functions on O, and core–valence ones on Ru, with a pseudopotential past Ni. The cluster's RPA is extrapolated like its MP2, and its functionals take the larger set.", "the functionals": "Plane-wave PAW DFT, with a dipole correction and Gaussian smearing of 0.01 eV, extrapolated to none. r²SCAN+rVV10 relaxed the slabs at a cutoff of 570 eV with the Γ point. rev-vdW-DF2, RPBE-D3, HSE06-D3 and ωB97M-V are self-consistent single points on those structures, at 510 eV (570 for ωB97M-V). D3 is the dftd3 library's, with zero damping for RPBE and Becke–Johnson damping for HSE06. The free adsorbate is in a box, at Γ. The DFT code's cutoffs are the middle of a smooth edge, and its single points have its search for lower electronic states. The slab's runs have no spin, and that with the adsorbate was tested for a magnetic state."}, "known_errors": {"beyond DFT": "This sort of face and adsorbate is unchecked against measurements. Against 14 measured energies of small molecules on hydroxylated silica, CCSD(T)-corrected erred by 0.43 eV (79%) on average, nearly all by binding too strongly, which missed our marks; r²SCAN+rVV10 erred by 0.51 eV (95%) in the same cases. All but one set a powder against the best site of one patch of glass, which is a hollow or a strained Si. In tests of convergence alone, a finer mesh or a higher response cutoff moved the RPA by 0.01 eV (1%) on average. A larger cluster moved the corrected value by 0.01 eV (1%). It also keeps the difference between RPA+rSE in plane waves and in Gaussians, which was 0.02 eV (2%) on average and 0.09 eV at most.", "the functionals": "Against 14 measured energies of small molecules on hydroxylated silica, r²SCAN+rVV10 failed our check. It missed them by 0.51 eV on average (95% of their mean), mostly binding too strongly, and changes between like cases by 0.30 eV (326%). The other methods' errors in the energies were 83% in rev-vdW-DF2, 78% in RPBE-D3, 101% in HSE06-D3 and 93% in ωB97M-V. All but one of those cases set a powder against the best site of a small patch of glass, which has deep hollows and strained Si. They leave out additions across a Si–O bond, by a rule made after the first results. On quartz, the one crystal, r²SCAN+rVV10's error was 5%. None of those adsorbates had Ru. In 76 adsorptions of molecules on silicon and, less often, its oxide and nitride, mostly weak ones, the mean differences from our values corrected to CCSD(T) were 8% (0.05 eV) for r²SCAN+rVV10, 10% for rev-vdW-DF2, 12% for ωB97M-V, 15% for RPBE-D3 and 17% for HSE06-D3. In 70 random cases, two searches that were at least as thorough as this one differed by over 0.05 eV in five (by up to 1.2 eV, or about 50%), and in a sixth only one of them found a minimum with the molecule whole. So a lower structure is missed in a few per cent or more. In 25 cases, 1.3 to 2 times the area moved the energy by 0.02 eV on average (1%), and 0.19 at most. In 27 cases on nine crystalline faces, a slab half as thick again moved it by 0.01 eV on average (1%) and 0.08 at most, but on rutile TiO₂(110) the thickness moved it by up to 0.3 eV (12%)."}, "adsorption_energy_eV": {"CCSD(T)-corrected": -0.42, "RPA+rSE": -0.43, "RPA": -0.31, "r²SCAN+rVV10": -0.45, "rev-vdW-DF2": -0.33, "RPBE-D3": -0.4, "HSE06-D3": -0.47, "ωB97M-V": -0.42}, "agreement": "All the methods agree on the sign.", "by_how_much_each_binds_more_than_that_CCSD(T)_value_percent": {"RPA+rSE": 2, "RPA": -26, "r²SCAN+rVV10": 7, "rev-vdW-DF2": -21, "RPBE-D3": -5, "HSE06-D3": 12, "ωB97M-V": 0}, "parts_of_RPA+rSE_eV": {"without_correlation": 0.36, "RPA_correlation": -0.67, "single_excitations": -0.12}, "the_cluster": {"adsorption_energy_on_it_alone_eV": {"r²SCAN+rVV10": -0.39, "ωB97M-V": -0.34, "Hartree–Fock": 0.23, "MP2": -0.49, "RPA": -0.24, "RPA+rSE": -0.38, "CCSD(T)": -0.37}, "the_slab's_CCSD(T)_value_with_r²SCAN+rVV10_in_place_of_RPA+rSE_eV": -0.42, "whole_counterpoise_correction_of_extrapolated_MP2_eV": 0.029, "largest_T1_diagnostic": 0.031, "structure": {"about": "In Å, with z along the outward normal. The cluster's last 11 H are its caps.", "adsorbate": ["Ru 0.00 0.00 0.00", "O -0.43 1.54 -0.51", "O 1.56 -0.34 -0.53", "O -0.05 -0.07 1.68", "O -1.08 -1.14 -0.64"], "cluster": ["Si -1.12 1.69 -3.85", "Si 2.59 -1.49 -3.85", "O 0.34 1.08 -3.55", "O 2.72 0.08 -3.50", "O -1.00 3.26 -3.51", "Si -1.85 4.63 -3.37", "Si 1.90 1.46 -3.37", "O -1.06 -2.42 -3.35", "Si -3.47 -0.07 -2.99", "Si 0.27 -3.27 -3.00", "O -2.19 0.93 -2.91", "O 1.52 -2.26 -2.91", "O 2.17 2.17 -1.92", "H 3.09 2.10 -1.60", "O -3.82 -0.73 -1.55", "O -0.06 -4.02 -1.59", "H -3.15 -1.27 -1.13", "H 0.30 -4.90 -1.46", "H -1.54 1.47 -5.26", "H 2.17 -1.71 -5.26", "H 3.94 -2.06 -3.59", "H -1.40 5.59 -4.41", "H -3.27 4.26 -3.57", "H -1.63 5.25 -2.03", "H 2.34 2.41 -4.43", "H -1.76 -2.43 -4.01", "H -3.24 -1.10 -4.03", "H -4.69 0.69 -3.32", "H 0.49 -4.29 -4.07"]}}, "run_times": ["r²SCAN+rVV10 and ωB97M-V on capped clusters or the free adsorbate, in a quadruple-zeta basis, in the DFT code (34 atoms): 13 s on one H200.", "r²SCAN+rVV10 and ωB97M-V on capped clusters or the free adsorbate, in a quadruple-zeta basis, in the DFT code (5 atoms): 6 s on 16 vCPUs (AMD EPYC).", "MP2 on capped clusters or the adsorbate, in triple- and quadruple-zeta bases, in the DFT code (34 atoms): 232 s on one H200.", "MP2 on capped clusters or the adsorbate, in triple- and quadruple-zeta bases, in the DFT code (5 atoms): 17 s on 16 vCPUs (AMD EPYC).", "the RPA on PBEsol's orbitals, for capped clusters or the adsorbate, in triple- and quadruple-zeta bases, in the DFT code (34 atoms): 92 s on one H200.", "the RPA on PBEsol's orbitals, for capped clusters or the adsorbate, in triple- and quadruple-zeta bases, in the DFT code (5 atoms): 10 s on 16 vCPUs (AMD EPYC).", "CCSD(T) on capped clusters or the free adsorbate, in a triple-zeta basis, in the DFT code (34 atoms): 326 s on one H100.", "CCSD(T) on capped clusters or the free adsorbate, in a triple-zeta basis, in the DFT code (5 atoms): 115 s on 16 vCPUs (Intel Xeon).", "the RPA on PBEsol's orbitals, in the DFT code (117 atoms): 109 s on one H100.", "the RPA on PBEsol's orbitals, in the DFT code (112 atoms): 83 s on one H200.", "the RPA on PBEsol's orbitals, for the free adsorbate, in the DFT code (5 atoms): 15 s on one H200."]}